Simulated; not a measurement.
{"series": "GaN with 12 X on cation sites and 12 Ge on cation sites, in a cell of 48 formula units, stress-free", "what_changes": "the element X", "about": "These values are gathered from the members' own records, and the series may have further members that aren't given here. A pair of members is compared in the methods that have both. The methods disagree on it if two put it in opposite orders, each by more than any stated margin, and it's otherwise too close to tell if one is within that margin. Signs are counted likewise. A percentage is null where the mean size is within the margin. Agreement between methods doesn't show that they're right.", "quantities": [{"quantity": "the rock salt phase's energy over the wurtzite phase's, in meV per formula unit", "methods_and_checks": ["DFT, from structures that the learned potential PET-MAD proposed. Each semilocal functional has its own relaxations, and any other method is a single point on those of r²SCAN+rVV10. Rock salt's cations are always quasi-random. The nearest checks against measurements follow, for r²SCAN+rVV10. The dopant's share past which rock salt is lower than wurtzite, against where it first appears in films: 33% off on 4 values (mark 25%). This missed our marks. It's 49% against 35 to 40% in AlScN, 37% against 58% in ZnMgO, and 19% against 30% in AlCrN."], "members": [{"member": "Be", "note": "No value, as the rock salt phase distorted past our own limit of 0.40 Å rms."}, {"member": "Mg", "r²SCAN+rVV10": 556.0, "r²SCAN": 607.6, "PBEsol": 510.8, "LDA": 511.4, "HSE06": 616.8}, {"member": "Ca", "note": "Its own record lists a doubt. In r²SCAN, the rock salt phase distorted past our own limit of 0.40 Å rms.", "r²SCAN+rVV10": 433.2, "PBEsol": 392.3, "LDA": 389.0, "HSE06": 496.0}, {"member": "Sr", "note": "No value, as the rock salt phase distorted past our own limit of 0.40 Å rms."}, {"member": "Zn", "r²SCAN+rVV10": 765.4, "r²SCAN": 818.6, "PBEsol": 728.0, "LDA": 745.1, "HSE06": 825.6}], "agreement": {"margin": 2.0, "all methods": {"on_each_member's_sign": {"agree": 3, "disagree": 0}, "on_each_pair's_order": {"agree": 3, "disagree": 0}}, "PBEsol against r²SCAN+rVV10": {"on_each_member's_sign": {"agree": 3, "disagree": 0}, "on_each_pair's_order": {"agree": 3, "disagree": 0}, "mean_difference": -41.2, "mean_absolute_difference_as_percent_of_the_mean_size": 7.0, "mean_absolute_difference_in_changes_between_members_as_percent_of_their_mean_size": 2.3}, "LDA against r²SCAN+rVV10": {"on_each_member's_sign": {"agree": 3, "disagree": 0}, "on_each_pair's_order": {"agree": 3, "disagree": 0}, "mean_difference": -36.4, "mean_absolute_difference_as_percent_of_the_mean_size": 6.2, "mean_absolute_difference_in_changes_between_members_as_percent_of_their_mean_size": 7.3}, "HSE06 against r²SCAN+rVV10": {"on_each_member's_sign": {"agree": 3, "disagree": 0}, "on_each_pair's_order": {"agree": 3, "disagree": 0}, "mean_difference": 61.3, "mean_absolute_difference_as_percent_of_the_mean_size": 10.5, "mean_absolute_difference_in_changes_between_members_as_percent_of_their_mean_size": 0.8}, "r²SCAN against r²SCAN+rVV10": {"on_each_member's_sign": {"agree": 2, "disagree": 0}, "on_each_pair's_order": {"agree": 1, "disagree": 0}, "mean_difference": 52.4, "mean_absolute_difference_as_percent_of_the_mean_size": 7.9, "mean_absolute_difference_in_changes_between_members_as_percent_of_their_mean_size": 0.8}}}, {"quantity": "the wurtzite phase's gap, in eV", "methods_and_checks": ["DFT, from structures that the learned potential PET-MAD proposed. Each semilocal functional has its own relaxations, and any other method is a single point on those of r²SCAN+rVV10. The gap counts a defect's level. The nearest checks against measurements follow. The HSE06 gap, against AlScN, AlBN, AlYN and ZnMgO films: 12% off on 13 values (mark 10%); the changes are 39% off; 7 of 8 go the right way. This missed our marks."], "members": [{"member": "Be", "r²SCAN+rVV10": 2.33, "r²SCAN": 2.33, "PBEsol": 1.83, "LDA": 2.02, "HSE06": 3.22}, {"member": "Mg", "r²SCAN+rVV10": 1.56, "r²SCAN": 1.55, "PBEsol": 1.09, "LDA": 1.28, "HSE06": 2.45}, {"member": "Ca", "r²SCAN+rVV10": 1.07, "r²SCAN": 1.06, "PBEsol": 0.7, "LDA": 0.85, "HSE06": 1.9}, {"member": "Sr", "r²SCAN+rVV10": 0.52, "r²SCAN": 0.53, "PBEsol": 0.21, "LDA": 0.34, "HSE06": 1.33}, {"member": "Zn", "r²SCAN+rVV10": 1.02, "r²SCAN": 1.02, "PBEsol": 0.62, "LDA": 0.8, "HSE06": 1.97}], "agreement": {"margin": 0.03, "all methods": {"on_each_member's_sign": {"agree": 5, "disagree": 0}, "on_each_pair's_order": {"agree": 9, "disagree": 1}}, "r²SCAN against r²SCAN+rVV10": {"on_each_member's_sign": {"agree": 5, "disagree": 0}, "on_each_pair's_order": {"agree": 10, "disagree": 0}, "mean_difference": -0.002, "mean_absolute_difference_as_percent_of_the_mean_size": 0.5, "mean_absolute_difference_in_changes_between_members_as_percent_of_their_mean_size": 1.2}, "PBEsol against r²SCAN+rVV10": {"on_each_member's_sign": {"agree": 5, "disagree": 0}, "on_each_pair's_order": {"agree": 10, "disagree": 0}, "mean_difference": -0.41, "mean_absolute_difference_as_percent_of_the_mean_size": 31.5, "mean_absolute_difference_in_changes_between_members_as_percent_of_their_mean_size": 11.5}, "LDA against r²SCAN+rVV10": {"on_each_member's_sign": {"agree": 5, "disagree": 0}, "on_each_pair's_order": {"agree": 10, "disagree": 0}, "mean_difference": -0.242, "mean_absolute_difference_as_percent_of_the_mean_size": 18.6, "mean_absolute_difference_in_changes_between_members_as_percent_of_their_mean_size": 7.7}, "HSE06 against r²SCAN+rVV10": {"on_each_member's_sign": {"agree": 5, "disagree": 0}, "on_each_pair's_order": {"agree": 9, "disagree": 1}, "mean_difference": 0.874, "mean_absolute_difference_as_percent_of_the_mean_size": 67.2, "mean_absolute_difference_in_changes_between_members_as_percent_of_their_mean_size": 8.2}}}, {"quantity": "the barrier to uniform reversal by the layered hexagonal structure, in meV per formula unit", "methods_and_checks": ["DFT, from structures that the learned potential PET-MAD proposed. Each semilocal functional has its own relaxations, and any other method is a single point on those of r²SCAN+rVV10. A barrier is its top over the starting state, so it leaves out the larger climb from any lower structure on the way. Barriers have no measured values. The nearest checks against measurements follow, for r²SCAN+rVV10. The steepest slope of a uniform reversal's energy against its polarisation, in stress-free cells, against alloy films' coercive fields: 4.0 times as large on 9 values (mark 50%). This missed our marks. In clamped AlScN it's 6 times. Films switch by nuclei and moving walls. That slope's relative changes, against those of coercive fields: the changes are 39% off; 12 of 14 go the right way. This met our marks."], "members": [{"member": "Be", "r²SCAN+rVV10": 463.9, "r²SCAN": 462.7, "PBEsol": 438.7, "LDA": 455.1, "HSE06": 461.0}, {"member": "Mg", "r²SCAN+rVV10": 376.8, "r²SCAN": 386.6, "PBEsol": 351.0, "LDA": 359.1, "HSE06": 385.9}, {"member": "Ca", "r²SCAN+rVV10": 340.4, "r²SCAN": 348.4, "PBEsol": 307.5, "LDA": 311.5, "HSE06": 353.3}, {"member": "Sr", "note": "No value, as the reversed state had 1 of its 24 columns turn back."}, {"member": "Zn", "r²SCAN+rVV10": 457.6, "r²SCAN": 463.7, "PBEsol": 428.8, "LDA": 445.5, "HSE06": 461.4}], "agreement": {"margin": 2.0, "all methods": {"on_each_member's_sign": {"agree": 4, "disagree": 0}, "on_each_pair's_order": {"agree": 5, "disagree": 0, "too_close_to_tell": 1}}, "r²SCAN against r²SCAN+rVV10": {"on_each_member's_sign": {"agree": 4, "disagree": 0}, "on_each_pair's_order": {"agree": 5, "disagree": 0, "too_close_to_tell": 1}, "mean_difference": 5.67, "mean_absolute_difference_as_percent_of_the_mean_size": 1.5, "mean_absolute_difference_in_changes_between_members_as_percent_of_their_mean_size": 7.7}, "PBEsol against r²SCAN+rVV10": {"on_each_member's_sign": {"agree": 4, "disagree": 0}, "on_each_pair's_order": {"agree": 6, "disagree": 0}, "mean_difference": -28.2, "mean_absolute_difference_as_percent_of_the_mean_size": 6.9, "mean_absolute_difference_in_changes_between_members_as_percent_of_their_mean_size": 5.8}, "LDA against r²SCAN+rVV10": {"on_each_member's_sign": {"agree": 4, "disagree": 0}, "on_each_pair's_order": {"agree": 6, "disagree": 0}, "mean_difference": -16.9, "mean_absolute_difference_as_percent_of_the_mean_size": 4.1, "mean_absolute_difference_in_changes_between_members_as_percent_of_their_mean_size": 14.6}, "HSE06 against r²SCAN+rVV10": {"on_each_member's_sign": {"agree": 4, "disagree": 0}, "on_each_pair's_order": {"agree": 5, "disagree": 0, "too_close_to_tell": 1}, "mean_difference": 5.72, "mean_absolute_difference_as_percent_of_the_mean_size": 1.8, "mean_absolute_difference_in_changes_between_members_as_percent_of_their_mean_size": 11.7}}}, {"quantity": "the barrier on the lowest free path found, in meV per formula unit", "methods_and_checks": ["DFT, from structures that the learned potential PET-MAD proposed. Each semilocal functional has its own relaxations, and any other method is a single point on those of r²SCAN+rVV10. A barrier is its top over the starting state, so it leaves out the larger climb from any lower structure on the way. On a free path the rows of atoms needn't reverse in step, so its barrier depends on the cell's size. The main method is r²SCAN+rVV10. The other methods have only the saddle that is highest in the main one. Barriers have no measured values. The nearest checks against measurements follow, for r²SCAN+rVV10. The steepest slope of a uniform reversal's energy against its polarisation, in stress-free cells, against alloy films' coercive fields: 4.0 times as large on 9 values (mark 50%). This missed our marks. In clamped AlScN it's 6 times. Films switch by nuclei and moving walls. That slope's relative changes, against those of coercive fields: the changes are 39% off; 12 of 14 go the right way. This met our marks."], "members": [{"member": "Be", "r²SCAN+rVV10": 102.3, "r²SCAN": 96.5, "PBEsol": 97.4, "LDA": 104.3, "HSE06": 93.8}, {"member": "Mg", "r²SCAN+rVV10": 105.6, "r²SCAN": 101.1, "PBEsol": 99.6, "LDA": 105.0, "HSE06": 98.4}, {"member": "Ca", "r²SCAN+rVV10": 60.6, "r²SCAN": 60.7, "PBEsol": 58.5, "LDA": 59.2, "HSE06": 61.1}, {"member": "Sr", "note": "No value, for a reason that its own record gives."}, {"member": "Zn", "r²SCAN+rVV10": 116.0, "r²SCAN": 111.2, "PBEsol": 108.5, "LDA": 115.2, "HSE06": 108.5}], "agreement": {"margin": 2.0, "all methods": {"on_each_member's_sign": {"agree": 4, "disagree": 0}, "on_each_pair's_order": {"agree": 5, "disagree": 0, "too_close_to_tell": 1}}, "r²SCAN against r²SCAN+rVV10": {"on_each_member's_sign": {"agree": 4, "disagree": 0}, "on_each_pair's_order": {"agree": 6, "disagree": 0}, "mean_difference": -3.75, "mean_absolute_difference_as_percent_of_the_mean_size": 4.0, "mean_absolute_difference_in_changes_between_members_as_percent_of_their_mean_size": 10.6}, "PBEsol against r²SCAN+rVV10": {"on_each_member's_sign": {"agree": 4, "disagree": 0}, "on_each_pair's_order": {"agree": 6, "disagree": 0}, "mean_difference": -5.12, "mean_absolute_difference_as_percent_of_the_mean_size": 5.3, "mean_absolute_difference_in_changes_between_members_as_percent_of_their_mean_size": 10.2}, "LDA against r²SCAN+rVV10": {"on_each_member's_sign": {"agree": 4, "disagree": 0}, "on_each_pair's_order": {"agree": 5, "disagree": 0, "too_close_to_tell": 1}, "mean_difference": -0.2, "mean_absolute_difference_as_percent_of_the_mean_size": 1.2, "mean_absolute_difference_in_changes_between_members_as_percent_of_their_mean_size": 6.1}, "HSE06 against r²SCAN+rVV10": {"on_each_member's_sign": {"agree": 4, "disagree": 0}, "on_each_pair's_order": {"agree": 6, "disagree": 0}, "mean_difference": -5.67, "mean_absolute_difference_as_percent_of_the_mean_size": 6.2, "mean_absolute_difference_in_changes_between_members_as_percent_of_their_mean_size": 16.1}}}, {"quantity": "the polarisation that reverses by the layered hexagonal structure, in μC/cm²", "methods_and_checks": ["DFT, from structures that the learned potential PET-MAD proposed. Each semilocal functional has its own relaxations, and any other method is a single point on those of r²SCAN+rVV10. The nearest checks against measurements follow, for r²SCAN+rVV10. The polarisation, against the remanent one of AlScN, AlBN, AlYN, AlGdN, GaScN and ZnMgO films: 7% off on 15 values (mark 10%); the changes are 37% off; 6 of 6 go the right way. This met our marks."], "members": [{"member": "Be", "r²SCAN+rVV10": 143.0, "r²SCAN": 142.3, "PBEsol": 142.7, "LDA": 145.5}, {"member": "Mg", "r²SCAN+rVV10": 130.1, "r²SCAN": 129.6, "PBEsol": 129.5, "LDA": 132.1}, {"member": "Ca", "r²SCAN+rVV10": 118.5, "r²SCAN": 118.0, "PBEsol": 118.3, "LDA": 120.7}, {"member": "Sr", "note": "No value, as the reversed state had 1 of its 24 columns turn back."}, {"member": "Zn", "r²SCAN+rVV10": 134.5, "r²SCAN": 133.8, "PBEsol": 134.1, "LDA": 137.0}], "agreement": {"margin": 0.3, "all methods": {"on_each_member's_sign": {"agree": 4, "disagree": 0}, "on_each_pair's_order": {"agree": 6, "disagree": 0}}, "r²SCAN against r²SCAN+rVV10": {"on_each_member's_sign": {"agree": 4, "disagree": 0}, "on_each_pair's_order": {"agree": 6, "disagree": 0}, "mean_difference": -0.6, "mean_absolute_difference_as_percent_of_the_mean_size": 0.5, "mean_absolute_difference_in_changes_between_members_as_percent_of_their_mean_size": 1.0}, "PBEsol against r²SCAN+rVV10": {"on_each_member's_sign": {"agree": 4, "disagree": 0}, "on_each_pair's_order": {"agree": 6, "disagree": 0}, "mean_difference": -0.375, "mean_absolute_difference_as_percent_of_the_mean_size": 0.3, "mean_absolute_difference_in_changes_between_members_as_percent_of_their_mean_size": 1.7}, "LDA against r²SCAN+rVV10": {"on_each_member's_sign": {"agree": 4, "disagree": 0}, "on_each_pair's_order": {"agree": 6, "disagree": 0}, "mean_difference": 2.3, "mean_absolute_difference_as_percent_of_the_mean_size": 1.7, "mean_absolute_difference_in_changes_between_members_as_percent_of_their_mean_size": 2.3}}}]}